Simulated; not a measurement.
{"material": "amorphous SiO₂/largely crystalline HfO₂ with an oxide layer of 50% Ca and 50% Nb, at 3.6×10¹⁴ cations/cm²", "family": "thinner and thicker dipole layers between amorphous silica and largely crystalline hafnia", "design": {"dopant": "Ca", "codopant": "Nb", "share": 50, "cations": 4}, "added_cations_1e14_per_cm2": {"Ca": 1.81, "Nb": 1.81}, "method": "Learned potentials made this structure. NEP89 quenched the two films, and PET-MAD relaxed them, and then, with every mass set to 25 u, melted the middle of the stack at 5000 K, held it at 3200 K for 4.5 ps, cooled it to 1400 K in 9 ps and then to 100 K, and relaxed it. r²SCAN at 500 eV (PAW, Γ point, dipole correction) then relaxed it for up to 12 steps, towards 0.12 eV/Å. Atoms tagged 0 stayed where the potentials put them, and those tagged 2 moved as one body. The undoped stacks' and crystalline oxides' values were calculated beforehand in the DFT code, with the same PAW files. A threshold shift is the vacuum step of a blank, which is the same stack with a layer of HfO₂, less this stack's. The blank's layer has as many cations as this one. What HSE06 adds to the blank is taken from a blank with eight. No cell was tested for whether bonds still join the silica to the hafnia.", "check_against_measurements": "At this dose the method failed its check. With La, Al and Y, mean shifts from the blank were 0.165 V off, where predicting no shift gives 0.166, though the three came out in the measured order. From the stack with no layer, which wasn't the check's zero, they were 0.05 V off. The measured values were interpolated or scaled from other doses, and the other elements and quantities are unchecked at this one. No measured shift was compared for Ca. No measured shift was compared for Nb.", "limits": "There is no silicon channel, gate metal or fixed charge, and the layer was put at the interface by hand. The potentials have no explicit long-range electrostatics. PET-MAD's energies favour large dipoles more than r²SCAN's do, so it probably exaggerates differences between layers. The slab's free faces can set its gap. The melt's height is fixed by an assumed volume for each oxide, which the added thickness mostly repeats.", "note": "This is one small glass. Its step scatters from glass to glass by 0.6 to 1.2 V, depending on the layer, so only the mean of many is a prediction. A state's shares are as the DFT code divides it among the atoms, and another division would give other shares.", "zero_of_the_shifts": "The blank only adds HfO₂ to HfO₂, which should shift nothing, yet its vacuum step lies 0.21 ± 0.05 V from that of the stack with no layer, for an unknown cause. So the zero of these shifts is unsure by about that much, and those from the blank were mostly more negative than the measured ones.", "threshold_shift_of_all_cells_V": {"mean": -0.224, "standard_error": 0.067, "cells": 128, "mean_from_the_stack_with_no_layer": -0.011}, "r2SCAN": {"vacuum_step_hafnia_less_silica_eV": -1.26, "slab_gap_eV": 3.031, "highest_filled_state_shares": {"O": 0.94, "Si": 0.06, "Hf": 0.0, "Nb": 0.0, "Ca": 0.0}, "lowest_empty_state_shares": {"O": 0.32, "Si": 0.0, "Hf": 0.04, "Nb": 0.63, "Ca": 0.01}, "threshold_shift_V": -0.472, "largest_force_left_eV_per_angstrom": 0.101, "dopants": {"Ca": {"effective_coordination_number": 6.13, "oxygen_bond_angstrom": 2.401, "share_of_its_oxygens_on_Si": 0.57, "share_of_its_oxygens_on_Hf": 0.57}, "Nb": {"effective_coordination_number": 4.5, "oxygen_bond_angstrom": 1.914, "share_of_its_oxygens_on_Si": 0.3, "share_of_its_oxygens_on_Hf": 0.8}}, "Si_O_Si_bridges": 44, "oxygens_on_one_Si": 8, "O_O_bonds": 0}, "structure_from_the_learned_potentials": {"cell_angstrom": [10.5, 10.5, 28.0], "elements": "O O O O Si O O Si Si Si O O Si O O O O Si Si O O O O O Si Si O Si O O O O O Si Si Si O Si Si Si Si O O O O O O Si O O O O O O O O O O Si Si Si O O Si O O Si O O O Si O O O O O Hf O O Hf O O O O Hf O O O O O O O Hf O Hf O Hf O O Hf O O Hf Hf Hf Hf O Hf Hf O O Hf O O Hf O O O O O O Hf Hf O Hf O O O O O Hf Hf Hf O O Hf O Hf O O Hf O O O Nb Ca O Ca O O O Nb O O O", "tags": "10110100000110001001000101100101011111111000110110010101111011101001000121111222212212211111221112221112111221121212212121112112121222221221122211111111111", "positions_angstrom": [[1.832, 8.024, 9.963], [8.428, 9.501, 7.552], [1.165, 2.614, 9.811], [8.631, 9.086, 12.501], [6.46, 1.243, 6.075], [6.331, 6.201, 12.088], [7.334, 5.438, 5.792], [0.918, 10.482, 6.589], [5.293, 10.36, 8.32], [8.407, 6.592, 6.25], [3.147, 2.494, 6.158], [8.553, 4.755, 11.601], [7.661, 9.284, 11.19], [2.041, 4.934, 6.128], [6.105, 4.55, 8.042], [6.341, 0.931, 7.668], [5.078, 10.369, 9.891], [0.314, 2.493, 8.402], [7.405, 8.448, 8.247], [3.555, 10.131, 12.072], [0.814, 1.424, 7.312], [8.409, 8.034, 5.42], [5.873, 8.886, 7.858], [4.69, 5.307, 10.214], [0.693, 5.272, 6.996], [5.027, 10.318, 11.496], [5.552, 1.27, 12.012], [3.574, 0.929, 6.203], [9.287, 2.164, 8.795], [4.971, 2.754, 9.896], [3.861, 0.274, 7.679], [3.577, 0.947, 14.35], [2.281, 0.068, 5.691], [0.748, 9.195, 9.363], [3.378, 7.064, 13.306], [10.084, 5.136, 12.074], [3.944, 7.464, 11.775], [0.71, 6.873, 9.603], [8.723, 1.601, 10.23], [7.162, 4.856, 12.42], [2.628, 0.469, 13.131], [7.872, 6.982, 7.742], [10.147, 10.115, 5.641], [5.003, 0.852, 5.405], [6.212, 9.331, 11.975], [10.039, 8.012, 9.434], [0.218, 3.897, 7.661], [5.998, 2.504, 11.118], [3.878, 5.48, 12.997], [9.927, 5.966, 6.225], [1.153, 6.205, 8.224], [0.566, 10.293, 10.449], [7.592, 0.254, 5.415], [9.421, 4.064, 15.383], [3.555, 4.084, 8.169], [7.429, 2.526, 10.435], [1.841, 7.366, 13.737], [6.048, 3.718, 12.167], [0.774, 2.424, 11.404], [6.264, 4.364, 6.41], [4.744, 6.032, 11.657], [8.109, 0.123, 10.382], [0.312, 6.061, 10.932], [4.898, 4.13, 9.082], [9.757, 1.848, 11.448], [6.743, 2.852, 5.96], [3.355, 4.049, 6.543], [0.57, 3.869, 12.16], [0.94, 9.397, 7.793], [4.732, 4.597, 5.855], [8.635, 9.6, 5.942], [7.436, 8.317, 9.894], [4.648, 9.566, 20.78], [8.425, 7.834, 18.964], [9.175, 6.023, 17.02], [6.084, 0.785, 17.957], [7.113, 2.417, 18.516], [7.416, 0.82, 22.539], [2.119, 9.565, 20.573], [0.876, 2.567, 22.162], [7.416, 7.822, 22.551], [6.734, 5.937, 16.322], [7.416, 4.315, 22.545], [4.973, 4.321, 22.588], [4.662, 0.752, 16.008], [4.973, 7.815, 22.59], [4.652, 2.569, 20.774], [9.82, 8.165, 14.941], [8.561, 0.783, 18.962], [8.746, 4.308, 18.911], [3.452, 4.382, 18.9], [3.682, 2.416, 16.818], [6.121, 2.567, 22.168], [9.895, 9.566, 20.782], [8.645, 6.151, 15.053], [0.643, 10.333, 15.906], [7.982, 9.51, 14.617], [4.974, 0.819, 22.59], [7.368, 6.075, 20.59], [6.12, 9.566, 22.171], [1.652, 7.852, 16.852], [3.286, 7.855, 18.994], [9.972, 0.569, 17.378], [0.871, 6.067, 22.164], [2.463, 2.687, 18.342], [2.42, 9.535, 18.353], [0.555, 2.306, 17.702], [3.533, 7.817, 21.059], [6.116, 6.068, 22.171], [8.488, 2.373, 16.921], [1.52, 9.877, 13.612], [8.78, 7.819, 21.073], [4.071, 6.298, 16.758], [7.366, 9.568, 20.586], [7.491, 6.076, 18.277], [4.65, 6.069, 20.771], [10.229, 4.321, 22.592], [8.343, 1.16, 14.312], [2.17, 7.82, 22.537], [6.171, 2.502, 15.548], [9.896, 6.07, 20.778], [2.688, 6.154, 18.106], [7.319, 9.512, 18.422], [3.127, 0.86, 18.949], [3.536, 4.318, 21.056], [6.305, 4.185, 18.245], [6.148, 7.995, 17.868], [2.123, 2.57, 20.573], [6.108, 9.798, 15.358], [2.17, 4.314, 22.53], [5.533, 7.661, 15.932], [3.538, 0.817, 21.056], [8.784, 4.319, 21.071], [10.23, 0.818, 22.591], [9.899, 2.571, 20.778], [0.875, 9.565, 22.163], [7.28, 7.637, 14.676], [8.787, 0.818, 21.068], [2.17, 0.815, 22.527], [7.485, 4.597, 14.014], [9.987, 4.098, 17.332], [2.12, 6.074, 20.578], [10.227, 7.815, 22.595], [7.372, 2.573, 20.584], [1.103, 8.658, 15.236], [0.377, 8.607, 12.091], [1.877, 1.665, 12.311], [4.978, 4.29, 16.432], [0.52, 9.956, 18.488], [1.317, 4.771, 17.538], [8.437, 9.825, 16.673], [7.913, 2.765, 15.04], [4.286, 7.749, 14.429], [9.846, 6.001, 13.41], [3.64, 9.764, 16.74]]}, "structure_after_r2SCAN": {"cell_angstrom": [10.5, 10.5, 28.0], "elements": "O O O O Si O O Si Si Si O O Si O O O O Si Si O O O O O Si Si O Si O O O O O Si Si Si O Si Si Si Si O O O O O O Si O O O O O O O O O O Si Si Si O O Si O O Si O O O Si O O O O O Hf O O Hf O O O O Hf O O O O O O O Hf O Hf O Hf O O Hf O O Hf Hf Hf Hf O Hf Hf O O Hf O O Hf O O O O O O Hf Hf O Hf O O O O O Hf Hf Hf O O Hf O Hf O O Hf O O O Nb Ca O Ca O O O Nb O O O", "tags": "10110100000110001001000101100101011111111000110110010101111011101001000121111222212212211111221112221112111221121212212121112112121222221221122211111111111", "positions_angstrom": [[2.032, 8.069, 9.836], [8.428, 9.501, 7.552], [1.177, 2.654, 9.796], [8.804, 9.204, 12.379], [6.46, 1.243, 6.075], [6.488, 6.322, 11.852], [7.334, 5.438, 5.792], [0.918, 10.482, 6.589], [5.293, 10.36, 8.32], [8.407, 6.592, 6.25], [3.147, 2.494, 6.158], [8.708, 4.859, 11.42], [7.764, 9.326, 11.126], [2.041, 4.934, 6.128], [6.105, 4.55, 8.042], [6.341, 0.931, 7.668], [5.178, 10.424, 9.891], [0.314, 2.493, 8.402], [7.405, 8.448, 8.247], [3.681, 10.209, 12.002], [0.814, 1.424, 7.312], [8.409, 8.034, 5.42], [5.873, 8.886, 7.858], [4.691, 5.319, 10.198], [0.693, 5.272, 6.996], [5.166, 10.391, 11.49], [5.671, 1.344, 12.036], [3.574, 0.929, 6.203], [9.287, 2.164, 8.795], [5.0, 2.779, 9.931], [3.861, 0.274, 7.679], [3.703, 1.036, 14.26], [2.281, 0.068, 5.691], [0.898, 9.244, 9.387], [3.62, 7.235, 13.249], [10.229, 5.211, 11.953], [4.048, 7.534, 11.659], [0.889, 6.922, 9.594], [8.754, 1.63, 10.225], [7.32, 4.998, 12.244], [2.753, 0.548, 13.042], [7.872, 6.982, 7.742], [10.147, 10.115, 5.641], [5.003, 0.852, 5.405], [6.351, 9.408, 11.962], [10.191, 8.052, 9.613], [0.218, 3.897, 7.661], [6.068, 2.584, 11.126], [4.178, 5.657, 13.05], [9.927, 5.966, 6.225], [1.153, 6.205, 8.224], [0.762, 10.341, 10.47], [7.592, 0.254, 5.415], [9.714, 4.364, 15.094], [3.555, 4.084, 8.169], [7.487, 2.578, 10.435], [2.082, 7.418, 13.741], [6.19, 3.842, 12.12], [0.817, 2.444, 11.388], [6.264, 4.364, 6.41], [4.873, 6.121, 11.581], [8.152, 0.153, 10.289], [0.648, 5.99, 10.862], [4.898, 4.13, 9.082], [9.806, 1.847, 11.43], [6.743, 2.852, 5.96], [3.355, 4.049, 6.543], [0.581, 3.87, 12.192], [0.94, 9.397, 7.793], [4.732, 4.597, 5.855], [8.635, 9.6, 5.942], [7.499, 8.32, 9.879], [5.122, 9.861, 20.49], [8.878, 8.136, 18.682], [9.503, 6.313, 16.743], [6.5, 1.068, 17.742], [7.527, 2.711, 18.251], [7.89, 1.114, 22.25], [2.593, 9.859, 20.284], [1.35, 2.861, 21.872], [7.89, 8.117, 22.262], [7.03, 6.261, 16.114], [7.89, 4.61, 22.256], [5.447, 4.615, 22.299], [4.985, 1.015, 15.792], [5.447, 8.109, 22.301], [5.126, 2.863, 20.485], [10.065, 8.356, 14.754], [9.0, 1.082, 18.684], [9.181, 4.577, 18.633], [3.87, 4.66, 18.612], [4.045, 2.714, 16.544], [6.595, 2.862, 21.879], [10.369, 9.86, 20.493], [8.822, 6.436, 14.842], [1.103, 10.52, 15.737], [8.273, 9.794, 14.418], [5.448, 1.114, 22.301], [7.842, 6.37, 20.301], [6.594, 9.861, 21.882], [1.976, 8.093, 16.764], [3.74, 8.146, 18.736], [10.396, 0.874, 17.111], [1.345, 6.362, 21.875], [2.841, 2.992, 18.067], [2.841, 9.819, 18.114], [0.956, 2.613, 17.35], [4.007, 8.111, 20.77], [6.59, 6.362, 21.882], [8.879, 2.655, 16.649], [1.672, 9.906, 13.455], [9.254, 8.113, 20.783], [4.397, 6.599, 16.519], [7.84, 9.863, 20.297], [7.87, 6.405, 18.024], [5.124, 6.363, 20.482], [10.703, 4.615, 22.303], [8.704, 1.411, 14.079], [2.644, 8.114, 22.248], [6.518, 2.725, 15.332], [10.37, 6.365, 20.489], [3.047, 6.45, 17.908], [7.739, 9.814, 18.168], [3.568, 1.156, 18.64], [4.01, 4.612, 20.767], [6.721, 4.472, 17.988], [6.569, 8.282, 17.667], [2.597, 2.864, 20.284], [6.437, 10.174, 15.115], [2.644, 4.608, 22.241], [5.753, 8.053, 15.774], [4.012, 1.112, 20.767], [9.258, 4.614, 20.782], [10.704, 1.113, 22.302], [10.373, 2.865, 20.489], [1.349, 9.859, 21.874], [7.488, 7.964, 14.506], [9.261, 1.113, 20.779], [2.644, 1.109, 22.238], [7.676, 4.854, 13.838], [10.36, 4.398, 17.025], [2.594, 6.368, 20.288], [10.701, 8.11, 22.306], [7.846, 2.867, 20.295], [1.35, 8.786, 15.113], [0.46, 8.512, 12.085], [1.977, 1.75, 12.272], [5.348, 4.603, 16.177], [0.965, 10.366, 18.283], [1.674, 5.068, 17.337], [8.833, 10.128, 16.42], [8.253, 3.011, 14.803], [4.519, 8.108, 14.231], [9.981, 6.275, 13.136], [4.225, 9.868, 16.57]]}, "run_times": ["melt and quench of 2 cells with the learned potential PET-MAD, 64 runs (155 atoms): 2,238 to 5,243 s each on 4 vCPUs (AMD EPYC, Intel Xeon).", "r²SCAN relaxation, 128 runs (155 atoms): 98 to 640 s each on 16 vCPUs (AMD EPYC, Intel Xeon).", "HSE06 single point, 4 runs (155 atoms): 400 to 647 s each on 16 vCPUs (AMD EPYC)."]}